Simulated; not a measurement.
{"material": "amorphous SiO₂/largely crystalline HfO₂ with an oxide layer of 75% Na and 25% Ga", "family": "dipole layers between amorphous silica and largely crystalline hafnia", "design": {"dopant": "Ga", "codopant": "Na", "share": 75}, "added_cations_1e14_per_cm2": {"Ga": 1.81, "Na": 5.44}, "method": "Learned potentials made this structure. NEP89 quenched the two films, and PET-MAD relaxed them, and then, with every mass set to 25 u, melted the middle of the stack at 5000 K, held it at 3200 K for 4.5 ps, cooled it to 1400 K in 9 ps and then to 100 K, and relaxed it. r²SCAN at 500 eV (PAW, Γ point, dipole correction) then relaxed it for up to 12 steps, towards 0.12 eV/Å. Atoms tagged 0 stayed where the potentials put them, and those tagged 2 moved as one body. The undoped stacks' and crystalline oxides' values were calculated beforehand in the DFT code, with the same PAW files. A threshold shift is the vacuum step of a blank, which is the same stack with a layer of HfO₂, less this stack's.", "check_against_measurements": "This method missed its check: for six elements, differences between mean shifts were 0.32 V off, where 0.25 was allowed and predicting no change gives 0.44. That supports a large change's direction, and not its size. The other quantities are unchecked. No measured shift was compared for Ga. No measured shift was compared for Na.", "limits": "There is no silicon channel, gate metal or fixed charge, and the layer was put at the interface by hand. The potentials have no explicit long-range electrostatics. PET-MAD's energies favour large dipoles more than r²SCAN's do, so it probably exaggerates differences between layers. The slab's free faces can set its gap. The melt's height is fixed by an assumed volume for each oxide, which the added thickness mostly repeats.", "note": "This is one small glass. Its step scatters from glass to glass by 0.6 to 1.2 V, depending on the layer, so only the mean of many is a prediction. A state's shares are as the DFT code divides it among the atoms, and another division would give other shares.", "zero_of_the_shifts": "The blank only adds HfO₂ to HfO₂, which should shift nothing, yet its vacuum step lies 0.26 ± 0.05 V from that of the stack with no layer, for an unknown cause. So the zero of these shifts is unsure by about that much, and those from the blank were mostly more negative than the measured ones.", "threshold_shift_of_all_cells_V": {"mean": -1.174, "standard_error": 0.081, "cells": 125, "mean_from_the_stack_with_no_layer": -0.91}, "r2SCAN": {"vacuum_step_hafnia_less_silica_eV": 1.16, "slab_gap_eV": 3.109, "highest_filled_state_shares": {"Si": 0.0, "O": 0.95, "Hf": 0.04, "Na": 0.0, "Ga": 0.0}, "lowest_empty_state_shares": {"Si": 0.22, "O": 0.67, "Hf": 0.0, "Na": 0.11, "Ga": 0.0}, "threshold_shift_V": -2.121, "largest_force_left_eV_per_angstrom": 0.063, "dopants": {"Ga": {"effective_coordination_number": 4.29, "oxygen_bond_angstrom": 1.893, "share_of_its_oxygens_on_Si": 0.22, "share_of_its_oxygens_on_Hf": 0.78}, "Na": {"effective_coordination_number": 3.91, "oxygen_bond_angstrom": 2.379, "share_of_its_oxygens_on_Si": 0.6, "share_of_its_oxygens_on_Hf": 0.6}}, "Si_O_Si_bridges": 43, "oxygens_on_one_Si": 10, "O_O_bonds": 0}, "structure_from_the_learned_potentials": {"cell_angstrom": [10.5, 10.5, 28.0], "elements": "Si O Si O O Si Si O Si O O O O Si O Si O O O O Si O Si O O Si Si Si O O O O Si O O Si O O O Si O O O Si O Si O O O O O O O Si Si O O O O O O O Si Si Si O Si O O Si O O Hf Hf Hf Hf Hf O O O Hf Hf O Hf Hf O O O O O O Hf O O O O O O Hf Hf O Hf O O O O O O Hf O O O Hf O Hf O Hf Hf O O O O O Hf O Hf O O O O O Hf Hf O Hf Hf O O O O O O O O Na Na O Na O O O O O Na Ga Na Na Ga", "tags": "11110010100100000000010111100001010100101010001010110011000111111111001122212222211122112112121211111212111212122212112122121212122112212111212211111111111111", "positions_angstrom": [[7.216, 4.782, 8.97], [5.726, 2.871, 12.348], [2.467, 2.025, 10.511], [10.251, 0.869, 16.91], [0.617, 8.298, 5.642], [5.634, 7.336, 8.323], [5.846, 4.227, 11.522], [6.863, 6.361, 8.773], [9.717, 8.609, 11.453], [8.092, 10.269, 7.719], [0.619, 5.64, 5.778], [5.028, 8.029, 9.618], [3.835, 1.949, 5.152], [0.667, 4.243, 6.608], [4.625, 6.351, 7.497], [8.202, 0.136, 6.124], [4.425, 3.103, 7.394], [7.179, 9.641, 5.312], [0.771, 4.534, 8.207], [8.822, 2.155, 8.353], [4.677, 1.736, 8.232], [6.133, 4.038, 9.908], [8.435, 2.931, 6.986], [2.555, 8.989, 9.597], [7.064, 5.282, 12.014], [3.192, 5.872, 11.272], [8.11, 0.621, 11.978], [1.352, 7.004, 6.238], [7.817, 1.752, 6.001], [5.42, 7.312, 5.151], [9.778, 3.491, 6.286], [10.403, 9.125, 10.059], [3.579, 0.453, 5.795], [9.683, 5.43, 12.305], [2.006, 3.444, 6.176], [3.85, 8.672, 10.564], [9.753, 10.49, 5.644], [1.272, 7.04, 7.872], [3.432, 7.448, 11.547], [5.799, 8.831, 5.717], [4.384, 9.882, 11.42], [2.869, 7.014, 5.69], [2.955, 1.613, 12.024], [7.788, 0.97, 8.767], [6.238, 1.427, 8.556], [0.658, 9.84, 6.14], [8.56, 4.977, 9.88], [2.009, 0.063, 5.586], [0.419, 6.308, 10.213], [0.725, 9.852, 7.749], [8.694, 1.962, 12.661], [9.151, 9.844, 12.292], [3.978, 0.544, 7.373], [3.627, 3.347, 5.998], [0.536, 6.248, 11.84], [1.441, 0.835, 9.894], [5.976, 8.555, 7.31], [4.214, 4.76, 5.399], [7.401, 4.099, 7.509], [1.912, 5.574, 12.285], [0.303, 7.782, 12.36], [3.886, 1.883, 9.631], [8.429, 5.79, 11.288], [1.38, 5.811, 9.0], [0.681, 1.814, 15.939], [4.466, 5.033, 11.716], [1.218, 9.864, 9.33], [8.562, 7.445, 11.066], [4.566, 9.791, 5.234], [4.319, 6.324, 5.894], [1.702, 3.383, 10.572], [2.847, 5.725, 9.676], [6.887, 4.396, 21.317], [9.474, 2.643, 22.416], [4.224, 9.646, 22.409], [2.729, 4.398, 17.468], [9.476, 9.643, 22.413], [8.327, 0.897, 22.841], [5.478, 6.144, 20.833], [2.756, 6.145, 21.028], [1.64, 4.396, 21.32], [5.283, 6.129, 18.716], [3.868, 6.112, 17.175], [0.13, 2.38, 18.764], [9.473, 6.142, 22.415], [5.518, 4.399, 22.792], [8.391, 8.05, 15.531], [1.177, 4.369, 19.132], [0.267, 7.898, 22.782], [1.266, 9.121, 16.991], [6.591, 0.898, 19.24], [1.64, 7.896, 21.312], [8.92, 3.001, 17.942], [8.326, 4.396, 22.844], [6.631, 7.811, 19.143], [0.267, 4.392, 22.79], [1.157, 2.961, 17.029], [1.458, 0.881, 19.191], [2.766, 7.892, 17.513], [4.788, 1.004, 12.559], [7.912, 1.099, 15.55], [6.889, 7.891, 21.314], [4.077, 9.444, 16.874], [2.753, 2.648, 21.032], [6.399, 2.644, 17.338], [4.149, 4.165, 18.851], [10.424, 2.509, 14.708], [0.229, 2.638, 20.834], [3.712, 0.984, 16.251], [8.008, 6.142, 21.022], [6.529, 6.152, 17.05], [5.474, 2.654, 20.833], [6.89, 0.896, 21.314], [2.753, 9.647, 21.021], [0.269, 9.767, 18.618], [5.516, 0.898, 22.781], [7.908, 1.117, 17.586], [5.347, 9.686, 18.627], [8.327, 7.889, 22.841], [9.042, 5.798, 17.622], [8.003, 2.648, 21.027], [3.077, 7.9, 22.839], [9.506, 8.139, 18.513], [4.224, 2.648, 22.418], [1.469, 7.914, 19.209], [1.638, 0.896, 21.314], [6.969, 9.68, 17.347], [3.077, 0.894, 22.84], [3.678, 3.048, 16.311], [0.226, 9.647, 20.828], [5.518, 7.896, 22.785], [7.894, 7.714, 17.36], [7.594, 4.363, 17.28], [3.076, 4.399, 22.849], [4.225, 6.146, 22.418], [0.15, 6.3, 18.682], [5.476, 9.642, 20.826], [9.306, 0.692, 19.077], [7.818, 3.984, 15.229], [6.709, 4.575, 19.178], [0.233, 6.141, 20.835], [4.749, 0.903, 14.54], [0.267, 0.891, 22.788], [8.0, 9.643, 21.032], [6.818, 9.777, 14.865], [8.975, 8.045, 8.57], [8.06, 0.61, 10.31], [10.234, 9.383, 15.27], [1.923, 0.921, 15.445], [1.435, 6.164, 17.194], [4.29, 1.045, 18.264], [4.151, 7.959, 18.977], [6.698, 0.207, 12.58], [5.59, 3.215, 15.003], [5.26, 2.562, 18.875], [8.446, 6.045, 14.5], [0.641, 2.881, 12.537], [8.575, 2.426, 14.506]]}, "structure_after_r2SCAN": {"cell_angstrom": [10.5, 10.5, 28.0], "elements": "Si O Si O O Si Si O Si O O O O Si O Si O O O O Si O Si O O Si Si Si O O O O Si O O Si O O O Si O O O Si O Si O O O O O O O Si Si O O O O O O O Si Si Si O Si O O Si O O Hf Hf Hf Hf Hf O O O Hf Hf O Hf Hf O O O O O O Hf O O O O O O Hf Hf O Hf O O O O O O Hf O O O Hf O Hf O Hf Hf O O O O O Hf O Hf O O O O O Hf Hf O Hf Hf O O O O O O O O Na Na O Na O O O O O Na Ga Na Na Ga", "tags": "11110010100100000000010111100001010100101010001010110011000111111111001122212222211122112112121211111212111212122212112122121212122112212111212211111111111111", "positions_angstrom": [[7.212, 4.781, 8.967], [5.727, 2.832, 12.282], [2.466, 2.007, 10.479], [10.194, 0.609, 16.492], [0.617, 8.298, 5.642], [5.634, 7.336, 8.323], [5.851, 4.203, 11.496], [6.863, 6.361, 8.773], [9.727, 8.559, 11.455], [8.092, 10.269, 7.719], [0.619, 5.64, 5.778], [5.02, 8.003, 9.618], [3.835, 1.949, 5.152], [0.667, 4.243, 6.608], [4.625, 6.351, 7.497], [8.202, 0.136, 6.124], [4.425, 3.103, 7.394], [7.179, 9.641, 5.312], [0.771, 4.534, 8.207], [8.822, 2.155, 8.353], [4.677, 1.736, 8.232], [6.122, 4.024, 9.874], [8.435, 2.931, 6.986], [2.533, 8.907, 9.529], [7.069, 5.252, 11.968], [3.192, 5.837, 11.257], [8.092, 0.533, 11.88], [1.352, 7.004, 6.238], [7.817, 1.752, 6.001], [5.42, 7.312, 5.151], [9.778, 3.491, 6.286], [10.415, 9.084, 10.065], [3.579, 0.453, 5.795], [9.694, 5.369, 12.262], [2.006, 3.444, 6.176], [3.804, 8.622, 10.526], [9.753, 10.49, 5.644], [1.272, 7.04, 7.872], [3.4, 7.416, 11.532], [5.799, 8.831, 5.717], [4.279, 9.869, 11.337], [2.869, 7.014, 5.69], [2.926, 1.644, 11.994], [7.788, 0.97, 8.767], [6.238, 1.427, 8.556], [0.658, 9.84, 6.14], [8.57, 4.956, 9.849], [2.009, 0.063, 5.586], [0.434, 6.287, 10.209], [0.725, 9.852, 7.749], [8.646, 1.936, 12.406], [9.143, 9.789, 12.282], [3.978, 0.544, 7.373], [3.627, 3.347, 5.998], [0.548, 6.2, 11.834], [1.469, 0.785, 9.886], [5.976, 8.555, 7.31], [4.214, 4.76, 5.399], [7.401, 4.099, 7.509], [1.919, 5.514, 12.263], [0.311, 7.731, 12.36], [3.903, 1.861, 9.63], [8.437, 5.756, 11.266], [1.39, 5.806, 8.995], [0.639, 1.59, 15.583], [4.478, 5.019, 11.684], [1.215, 9.821, 9.325], [8.575, 7.405, 11.043], [4.566, 9.791, 5.234], [4.319, 6.324, 5.894], [1.691, 3.361, 10.45], [2.861, 5.708, 9.653], [6.888, 4.18, 20.935], [9.476, 2.427, 22.034], [4.225, 9.429, 22.026], [2.703, 4.187, 17.116], [9.478, 9.426, 22.031], [8.329, 0.68, 22.459], [5.479, 5.928, 20.451], [2.758, 5.929, 20.646], [1.642, 4.18, 20.938], [5.268, 5.927, 18.342], [3.853, 5.888, 16.798], [0.109, 2.162, 18.414], [9.475, 5.925, 22.033], [5.52, 4.182, 22.41], [8.405, 7.87, 15.182], [1.177, 4.167, 18.744], [0.269, 7.682, 22.4], [1.287, 8.92, 16.612], [6.586, 0.664, 18.857], [1.642, 7.68, 20.93], [8.92, 2.776, 17.539], [8.328, 4.18, 22.462], [6.625, 7.612, 18.763], [0.268, 4.175, 22.408], [1.153, 2.694, 16.692], [1.447, 0.665, 18.791], [2.767, 7.67, 17.135], [4.772, 0.971, 12.439], [7.844, 0.926, 15.182], [6.891, 7.675, 20.932], [4.077, 9.236, 16.519], [2.755, 2.432, 20.65], [6.374, 2.446, 17.002], [4.138, 3.963, 18.483], [10.376, 2.386, 14.417], [0.23, 2.422, 20.452], [3.606, 0.758, 15.982], [8.009, 5.926, 20.64], [6.521, 5.956, 16.687], [5.476, 2.438, 20.45], [6.892, 0.68, 20.932], [2.755, 9.43, 20.638], [0.267, 9.548, 18.241], [5.518, 0.681, 22.399], [7.887, 0.905, 17.221], [5.351, 9.461, 18.266], [8.329, 7.672, 22.459], [9.044, 5.597, 17.232], [8.004, 2.431, 20.645], [3.078, 7.683, 22.457], [9.51, 7.924, 18.135], [4.226, 2.431, 22.036], [1.474, 7.69, 18.816], [1.639, 0.679, 20.932], [6.962, 9.468, 16.97], [3.078, 0.678, 22.457], [3.629, 2.819, 15.983], [0.227, 9.431, 20.446], [5.519, 7.68, 22.403], [7.888, 7.517, 17.005], [7.59, 4.166, 16.971], [3.078, 4.183, 22.467], [4.227, 5.93, 22.036], [0.152, 6.093, 18.301], [5.478, 9.425, 20.443], [9.307, 0.481, 18.694], [7.754, 3.843, 14.919], [6.704, 4.377, 18.814], [0.234, 5.925, 20.453], [4.748, 0.719, 14.352], [0.269, 0.675, 22.406], [8.001, 9.427, 20.65], [6.775, 9.553, 14.589], [8.875, 8.089, 8.633], [8.106, 0.457, 10.227], [10.271, 9.182, 14.912], [1.868, 0.713, 15.037], [1.409, 5.951, 16.79], [4.26, 0.832, 17.949], [4.145, 7.736, 18.604], [6.653, 0.114, 12.378], [5.561, 3.037, 14.838], [5.228, 2.356, 18.52], [8.58, 5.827, 14.389], [0.515, 2.798, 12.329], [8.531, 2.314, 14.265]]}, "run_times": ["melt and quench of 2 cells with the learned potential PET-MAD, 64 runs (158 atoms): 2,685 to 6,241 s each on 4 vCPUs (AMD EPYC, Intel Xeon).", "r²SCAN relaxation, 125 runs (158 atoms): 138 to 780 s each on 16 vCPUs (AMD EPYC, Intel Xeon).", "HSE06 single point, 4 runs (158 atoms): 514 to 1,085 s each on 16 vCPUs (AMD EPYC, Intel Xeon)."]}